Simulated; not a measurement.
{"formula": "Y3Sc4", "space_group": "Immm", "property": "a calculation that gave no result", "of": {"calculation": "magnetocrystalline anisotropy", "settings": {"functional": "r2SCAN", "self-consistent": false}}, "method": {"name": "magnetocrystalline anisotropy, for the crystal as relaxed in r²SCAN", "program": "dft"}, "caution": "The crystal's structure or ground state is in some doubt; see the notes after the results.", "structure": {"cell": {"a": 3.48, "b": 4.666, "c": 24.693}, "sites": [["Y", "2a", 0, 0, 0], ["Y", "4i", 0, 0, 0.1445], ["Sc", "4i", 0, 0, 0.2817], ["Sc", "4i", 0, 0, 0.4281]], "relaxed_in": "r²SCAN", "starting_structure": "a calculated one from the Alexandria database"}, "ground_state": {"method": "r²SCAN", "program": "dft", "energy_above_hull_meV_per_atom": 98, "magnetic_order": "antiferromagnetic"}, "notes_on_the_results": {"notes": ["The anisotropy is not settled, since the spins' response to spin–orbit coupling could not be solved.", "The remaining notes are on the crystal's structure and ground state.", "DFT often gives a metal weak moments that the real one lacks, so this one's may not be real."]}, "run_times": {"this_calculation": ["r²SCAN single point with force-theorem magnetic anisotropy, stopped by an error (14 atoms, 144 k-points, spin-polarised): 3.8 min on 16 vCPUs (Intel Xeon)."]}}